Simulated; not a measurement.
{"formula": "C12H9ClMnN8", "space_group": "P-1", "property": "magnetocrystalline anisotropy and orbital moments", "method": {"name": "r²SCAN with spin–orbit coupling, in the projected form, by second variation", "program": "dft", "known_error": "On insulators with first-row d³ or high-spin d⁵ ions in our tests, it missed the measured anisotropy by up to 0.35 meV per magnetic atom. On eight of those in the DFT code, second variation missed by up to 0.13 meV, which was half of that crystal's measured value, and gave the wrong sign for one with a tiny anisotropy. r²SCAN has no unique form for spins that can tilt. On 60 random magnets with small cells, in the DFT code but with older PAW data and coarser k-meshes, the spin–orbit part in its multicollinear form, which we trust less, differed from the projected form's by a median of 21%, and had the other sign for 6. In the projected form, second variation came within 10% of self-consistent runs for 56 of the 58 of those that had both."}, "notes": ["The anisotropy is for 0 K, and includes the dipolar energy.", "An element's sites are numbered as they come in the structure.", "The remaining notes are on the crystal's structure and ground state.", "r²SCAN makes azides too stable beside N₂. So an azide can seem stable though the real one would release energy by giving off N₂.", "Without a U, the gap in r²SCAN+rVV10 of a compound with moments on an open d shell can be several times too narrow.", "r²SCAN+rVV10 can choose the wrong magnetic order, or give one to a crystal that really has none."], "values": {"anisotropy_constant_MJ_per_m3": 0.012, "anisotropy_energy_meV_per_magnetic_atom": 0.026, "easy_axis": "[1 0.85 0.51]", "hard_axis": "[1 −0.73 −0.05]", "direction_is_clear_of_the_known_error": false}, "structure": {"cell": {"a": 7.851, "b": 9.488, "c": 9.789, "alpha": 72.31, "beta": 78.78, "gamma": 80.06}, "sites": [["Mn", "2i", 0.1526, 0.0727, 0.0482], ["C", "2i", -0.0009, 0.2542, 0.2623], ["C", "2i", 0.0793, 0.7061, 0.6119], ["C", "2i", 0.1098, 0.3526, 0.1511], ["C", "2i", 0.1299, 0.9621, 0.663], ["C", "2i", 0.1876, 0.8007, 0.5091], ["C", "2i", 0.2153, 0.9297, 0.5356], ["C", "2i", 0.286, 0.4205, 0.9248], ["C", "2i", 0.3123, 0.5607, 0.9319], ["C", "2i", 0.3688, 0.3733, 0.8036], ["C", "2i", 0.4209, 0.6487, 0.8225], ["C", "2i", 0.4802, 0.4592, 0.6951], ["C", "2i", 0.4945, 0.4035, 0.2946], ["N", "2i", 0.0245, 0.8731, 0.762], ["N", "2i", 0.045, 0.8615, 0.0969], ["N", "2i", 0.0628, 0.7501, 0.1943], ["N", "2i", 0.0801, 0.6421, 0.2877], ["N", "2i", 0.1812, 0.3216, 0.0319], ["N", "2i", 0.349, 0.0002, 0.191], ["N", "2i", 0.3459, 0.0191, 0.876], ["N", "2i", 0.5012, 0.9906, 0.1549], ["H", "2i", 0.0541, 0.6037, 0.5962], ["H", "2i", 0.1266, 0.4533, 0.1763], ["H", "2i", 0.1466, 0.0625, 0.687], ["H", "2i", 0.248, 0.7757, 0.4085], ["H", "2i", 0.2489, 0.6038, 0.022], ["H", "2i", 0.2983, 1.006, 0.457], ["H", "2i", 0.3444, 0.2676, 0.7952], ["H", "2i", 0.4382, 0.7574, 0.828], ["H", "2i", 0.454, 0.5795, 0.397], ["Cl", "2i", 0.3581, 0.2947, 0.4325]], "relaxed_in": "r²SCAN+rVV10", "starting_structure": "a measured one from the Crystallography Open Database"}, "ground_state": {"method": "r²SCAN+rVV10", "program": "dft", "energy_above_hull_meV_per_atom": 337, "magnetic_order": "antiferromagnetic"}, "notes_on_the_results": {"notes": ["In the calculated order, spins are parallel out to 3.37 Å, and opposed in all of the Mn–Mn pairs at 5.36 Å. The real crystal's pattern can be another.", "Spin–orbit coupling is added to the collinear state by second variation. In r²SCAN the spin moments within atomic spheres are Mn ±4.11, N4 ±0.04 μB. Without spin–orbit coupling, and on a rough k-mesh, the gap is about 1.0 eV.", "The easiest direction comes out as [1 0.85 0.51]. Spins along [−0.38 −0.55 1] cost 0.0264 meV per magnetic atom more, and along [1 −0.73 −0.05], the hardest, 0.0565. The barrier between the first two is K = 0.0125 MJ/m³. K is less than semilocal functionals usually miss by in an insulator, so which direction is easier isn't settled.", "In meV per magnetic atom, the energy along [−0.38 −0.55 1] less that along [1 0.85 0.51] is made of −0.0112 from spin–orbit coupling in second variation and +0.0376 from the dipolar fields between the atoms (without a sample's shape). Half the change in each element's spin–orbit energy is Mn −0.0075, C +0.0001, N −0.0039, H +0.0000, Cl −0.0001. That splits what two elements cause together equally between them, and would add up to the first part if second order were exact.", "Orbital moments projected on orthogonalised (Löwdin) atomic orbitals are all under 0.002 μB.", "The dipolar part is summed over the spin density of the run without spin–orbit coupling. It leaves out each atom's field on itself, taking an atom to be all the points that lie nearest to it. With touching spheres as the atoms, it would be +0.0349 meV per magnetic atom, in place of +0.0376.", "In its projected form, r²SCAN sees the spin density only along the direction that is being tested, so a tilt of the spins away from that direction has no exchange field.", "The finest k-mesh has 144 points, with a smearing of 0.05 eV. The directions are compared by their free energies at that smearing. The PAW data and the cutoff, of 561 eV, are the defaults of the DFT code.", "The remaining notes are on the crystal's structure and ground state.", "Its volume ends 7% smaller than in the measured structure from which it began. The calculation leaves out thermal and zero-point expansion."]}, "run_times": {"this_property": ["r²SCAN single point (124 atoms, 18 k-points, spin-polarised): 37 s on 16 vCPUs (Intel Xeon).", "NumPy and SciPy, dipolar sum over the spin density: 94 s on 16 vCPUs (Intel Xeon).", "r²SCAN single point with force-theorem magnetic anisotropy, continued from the converged state, 2 runs (124 atoms, 18 k-points, spin-polarised): 3.6 min and 11 min (144-point k-mesh for the non-self-consistent bands) on 16 vCPUs (Intel Xeon).", "Together these used 4.4 vCPU-hours."]}}